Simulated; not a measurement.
{"formula": "Tl3Y2BiS6", "space_group": "C2/m", "property": "refractive index and optical absorption", "method": {"name": "r²SCAN with spin–orbit coupling, by independent particles, with the shift that would give HSE06's gap without the coupling, and without excitons, local fields or phonons", "program": "dft", "known_error": "In our tests it missed 15 measured gaps of compounds of Tl, Pb or Bi by 0.4 eV on average, mostly too low, and eight refractive indices were 4% too high."}, "notes": ["Each transition is smeared by 0.1 eV, which limits how well an onset is placed.", "The remaining notes are on the crystal's structure and ground state.", "Without spin–orbit coupling, the gap in r²SCAN+rVV10 of a compound of Pb, Bi or Po can be far wider than the real one, as it is in PbTe and Bi₂Te₃.", "With spin–orbit coupling a gap in r²SCAN+rVV10 is usually too narrow, so it needn't be nearer the real one than the gap without."], "caution": "Some of these results are doubtful; see the notes after them.", "values": {"refractive_index_at_long_wavelengths": 2.95, "electronic_permittivity": 8.71, "refractive_index_at_589_nm": 3.7, "refractive_index_at_589_nm_by_polarisation": {"along b": 3.62, "at 50° from c": 3.65, "at 33° from a": 3.83}, "birefringence_at_long_wavelengths": 0.079, "birefringence_at_589_nm": 0.21, "abbe_number": null, "onset_of_direct_absorption_at_1_per_μm_eV": 2.0, "onset_above_band_gap_eV": 0.79, "onset_of_direct_absorption_at_10_per_μm_eV": 2.24, "direct_absorption_at_589_nm_per_μm": 3.7, "efficiency_of_an_ideal_solar_cell_0.5_μm_thick_by_direct_absorption_percent": 12.4}, "structure": {"cell": {"a": 6.983, "b": 12.097, "c": 7.778, "beta": 107.41}, "sites": [["Tl", "2a", 0, 0, 0], ["Tl", "4g", 0, 0.3342, 0], ["Y", "4h", 0, 0.1667, 0.5], ["Bi", "2d", 0, 0.5, 0.5], ["S", "4i", 0.2264, 0, 0.7031], ["S", "8j", 0.2386, 0.3293, 0.7036]], "relaxed_in": "r²SCAN+rVV10", "starting_structure": "a calculated one from the Alexandria database"}, "ground_state": {"method": "r²SCAN+rVV10", "program": "dft", "energy_above_hull_meV_per_atom": 0, "magnetic_order": "none"}, "notes_on_the_results": {"notes": ["Every transition is moved up by 0.28 eV, which without the coupling would make the least direct gap 2.38 eV, as in HSE06. The coupling narrows r²SCAN's least direct gap by 0.48 eV, to 1.62 eV, which the shift makes 1.90 eV. It narrows r²SCAN's band gap by 0.35 eV, and the same change turns the 1.56 eV in HSE06 into 1.21 eV.", "The absorption at 589 nm is rough: near that height above the edge, a sum on this k-mesh without the coupling is up to 20% off the converged absorption. The absorption that is given below without the coupling is the converged one.", "The polarisations' onsets lie close together: their spread, from where one reaches 1 per μm to where all do, is 0.08 eV.", "Up to 9 eV, the mean ε₂, smoothed by 0.1 eV, has a peak of 13 at 4.9 eV.", "Light of 589 nm lies above the direct gap, so the index there is the real part of a complex one, which we haven't tested and which can change fast with the wavelength. The mean index rises by 0.1770 from 656 to 486 nm, for an Abbe number of 15.3, which doesn't count, since the crystal absorbs at or near those wavelengths.", "Sunlight (AM1.5G) offers 39.5 mA/cm² above the band gap of 1.21 eV, of which a film 500 nm thick on a mirror, with no reflection at its front, absorbs 15.2 by direct transitions. With only the radiative loss of a perfect absorber with that gap, a film's efficiency would be 12.4%. With so indirect a gap a real film also absorbs with a phonon's help, as silicon does, and could be far more efficient.", "Without the coupling, by the same functional and shift, absorption would reach 1 per μm at 2.42 eV, which is 0.86 eV above its band gap of 1.56 eV; the index at 589 nm would be 3.20; a film's efficiency would be 8.2%."]}, "run_times": {"this_property": ["r²SCAN single point, 2 runs (12 atoms): 8 s (30 k-points) and 16 s (135 k-points) on 4 vCPUs (AMD EPYC).", "r²SCAN single point with band energies (12 atoms, 30 k-points, bands at 77 k-points): 10 s on 16 vCPUs (AMD EPYC).", "r²SCAN single point with band energies (12 atoms, 30 k-points, bands at 46 k-points): 15 s on 4 vCPUs (AMD EPYC).", "HSE06 single point with band energies (12 atoms, 48 k-points, bands at 2 k-points): 22 s on 16 vCPUs (AMD EPYC).", "r²SCAN+SOC single point with band energies (12 atoms, 30 k-points, with a search for the band edges over many further k-points): 15 s on 16 vCPUs (AMD EPYC).", "r²SCAN+SOC single point with independent-particle optics (12 atoms, 135 k-points, 1,080-point k-mesh for the optics, 246 bands): 6.1 min on 16 vCPUs (AMD EPYC).", "r²SCAN single point with independent-particle optics (12 atoms, 135 k-points, 1,080-point k-mesh for the optics, 123 bands): 50 s on 16 vCPUs (AMD EPYC).", "r²SCAN single point with independent-particle optics (12 atoms, 4×4×4 k-mesh, 123 bands, k·p interpolation between the k-points): 54 s on 4 vCPUs (AMD EPYC).", "Together these used 2.2 vCPU-hours."]}}